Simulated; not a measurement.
{"material": "amorphous SiO₂/largely crystalline HfO₂ with an oxide layer of 75% Lu and 25% Dy", "family": "dipole layers between amorphous silica and largely crystalline hafnia", "design": {"dopant": "Dy", "codopant": "Lu", "share": 75}, "added_cations_1e14_per_cm2": {"Dy": 1.81, "Lu": 5.44}, "method": "Learned potentials made this structure. NEP89 quenched the two films, and PET-MAD relaxed them, and then, with every mass set to 25 u, melted the middle of the stack at 5000 K, held it at 3200 K for 4.5 ps, cooled it to 1400 K in 9 ps and then to 100 K, and relaxed it. r²SCAN in our DFT code at 500 eV (PAW, Γ point, dipole correction) then relaxed it for up to 12 steps, towards 0.12 eV/Å. Atoms tagged 0 stayed where the potentials put them, and those tagged 2 moved as one body. The undoped stacks' and crystalline oxides' values were calculated beforehand in our DFT code, with the same PAW files. A threshold shift is the vacuum step of a blank, which is the same stack with a layer of HfO₂, less this stack's. The learned potential is poor for open 4f shells, so it melted Y in place of Dy, and only the DFT relaxation tells the two apart. There Dy is trivalent, with its 4f electrons held in the core, so their levels are left out of the gap.", "check_against_measurements": "This method missed its check: for six elements, differences between mean shifts were 0.32 V off, where 0.25 was allowed and predicting no change gives 0.44. That supports a large change's direction, and not its size. The other quantities are unchecked. Measured with Dy alone, in other stacks: about −0.25 V from a 1 nm cap, of which an unknown share reached the interface (Van Elshocht et al., Journal of Vacuum Science and Technology B 27, 209, 2009). No measured shift was compared for Lu.", "limits": "There is no silicon channel, gate metal or fixed charge, and the layer was put at the interface by hand. The potentials have no explicit long-range electrostatics. PET-MAD's energies favour large dipoles more than r²SCAN's do, so it probably exaggerates differences between layers. The slab's free faces can set its gap. The melt's height is fixed by an assumed volume for each oxide, which the added thickness mostly repeats.", "note": "This is one small glass. Its step scatters from glass to glass by 0.6 to 1.2 V, depending on the layer, so only the mean of many is a prediction. A state's shares are as our DFT code divides it among the atoms, and another division would give other shares.", "caution": "Some of these results are doubtful; see the notes after them.", "zero_of_the_shifts": "The blank only adds HfO₂ to HfO₂, which should shift nothing, yet its vacuum step lies 0.26 ± 0.05 V from that of the stack with no layer, for an unknown cause. So the zero of these shifts is unsure by about that much, and those from the blank were mostly more negative than the measured ones.", "threshold_shift_of_all_cells_V": {"mean": -0.384, "standard_error": 0.072, "cells": 127, "mean_from_the_stack_with_no_layer": -0.117}, "r2SCAN": {"vacuum_step_hafnia_less_silica_eV": -1.83, "slab_gap_eV": 3.445, "highest_filled_state_shares": {"O": 0.94, "Si": 0.0, "Hf": 0.03, "Lu": 0.02, "Dy": 0.0}, "lowest_empty_state_shares": {"O": 0.43, "Si": 0.0, "Hf": 0.57, "Lu": 0.0, "Dy": 0.0}, "threshold_shift_V": 0.155, "largest_force_left_eV_per_angstrom": 0.112, "dopants": {"Dy": {"effective_coordination_number": 5.09, "oxygen_bond_angstrom": 2.262, "share_of_its_oxygens_on_Si": 0.36, "share_of_its_oxygens_on_Hf": 0.55}, "Lu": {"effective_coordination_number": 5.32, "oxygen_bond_angstrom": 2.215, "share_of_its_oxygens_on_Si": 0.3, "share_of_its_oxygens_on_Hf": 0.7}}, "Si_O_Si_bridges": 44, "oxygens_on_one_Si": 8, "O_O_bonds": 0}, "structure_from_the_learned_potentials": {"cell_angstrom": [10.5, 10.5, 29.0], "elements": "O O O Si O O O Si Si Si O O O O Si O O O O O O O O O O Si Si O O O Si Si O Si O O Si O O O Si Si Si O Si O O Si O O O O O O O O Si O Si O O Si Si O Si O Si Si O Si O O O Hf O O Hf O O Hf O O O Hf O O Hf Hf Hf O O Hf Hf O O O Hf Hf O O O O O O O Hf O Hf Hf Hf O O O O O O O Hf O O Hf O O Hf O Hf O O O Hf Hf O Hf O O O O O O O O Hf Hf O Lu O O O Dy O O Lu O Lu O Lu Lu O O O O O Lu Dy", "tags": "10011101101011011000001010011010111000100000101001110010001011000011011122122111111212222111221121222212211112121222111122112111111121211222212111111111111111111111", "positions_angstrom": [[6.51, 1.126, 11.773], [8.244, 7.063, 5.088], [1.873, 1.411, 6.907], [2.633, 5.169, 11.094], [0.138, 6.85, 13.685], [2.563, 6.385, 10.041], [1.326, 9.439, 7.176], [7.67, 6.336, 11.004], [9.593, 2.65, 9.446], [7.905, 9.722, 8.383], [5.463, 3.406, 13.14], [9.821, 8.393, 6.366], [7.066, 7.788, 11.472], [0.432, 2.277, 13.07], [4.308, 3.884, 6.296], [1.247, 0.224, 11.627], [5.267, 3.548, 10.345], [9.495, 9.501, 8.713], [7.973, 9.884, 5.172], [5.726, 4.216, 5.573], [7.394, 2.097, 5.44], [3.8, 10.243, 7.401], [7.569, 9.665, 13.568], [7.485, 3.846, 7.489], [7.585, 5.991, 9.388], [7.238, 3.66, 5.876], [0.405, 1.994, 6.656], [0.208, 2.347, 10.541], [9.245, 6.272, 11.473], [1.698, 5.361, 7.643], [3.781, 9.362, 13.601], [2.68, 9.256, 8.024], [2.736, 3.864, 10.128], [1.814, 9.286, 11.176], [8.177, 2.011, 9.861], [7.784, 0.582, 7.502], [1.443, 4.853, 6.112], [3.001, 4.612, 5.602], [4.009, 5.201, 11.984], [8.394, 4.509, 5.098], [8.338, 4.94, 8.347], [3.43, 1.327, 7.297], [1.965, 6.646, 8.582], [0.536, 7.417, 8.639], [7.739, 0.789, 10.853], [4.382, 4.26, 7.9], [9.404, 4.236, 9.321], [0.031, 8.687, 7.769], [7.431, 8.528, 7.345], [2.359, 9.48, 9.642], [3.828, 0.492, 13.798], [5.252, 8.769, 13.297], [0.649, 3.451, 6.02], [0.347, 5.81, 5.309], [7.306, 10.043, 9.843], [4.195, 2.248, 6.209], [9.213, 5.822, 5.624], [9.158, 5.789, 7.251], [5.416, 4.3, 11.787], [9.852, 1.128, 5.776], [2.931, 8.909, 12.285], [0.093, 1.347, 11.798], [8.248, 0.815, 5.948], [3.086, 7.684, 7.963], [8.273, 8.459, 5.929], [10.147, 2.132, 8.052], [0.179, 6.732, 12.073], [4.06, 3.405, 9.272], [3.798, 1.894, 8.769], [6.801, 8.315, 13.034], [0.707, 8.084, 11.348], [6.754, 5.197, 11.725], [9.232, 0.899, 21.636], [5.308, 9.736, 22.337], [0.442, 10.235, 14.292], [4.034, 2.593, 23.535], [5.507, 6.056, 22.025], [3.033, 9.623, 19.388], [9.57, 7.804, 21.185], [3.496, 4.464, 19.509], [1.332, 2.254, 20.049], [0.786, 6.114, 16.193], [9.619, 3.171, 18.111], [2.928, 7.619, 23.281], [9.149, 0.63, 16.764], [1.14, 4.269, 21.842], [5.401, 2.523, 21.994], [7.861, 0.856, 23.173], [0.47, 6.265, 21.824], [4.623, 4.309, 17.76], [10.038, 5.688, 19.794], [9.048, 10.33, 14.788], [2.687, 4.272, 23.144], [3.488, 9.574, 23.73], [8.972, 3.588, 21.299], [2.911, 1.313, 17.785], [0.069, 2.467, 22.101], [2.847, 1.046, 19.795], [6.107, 8.005, 22.826], [6.956, 5.844, 23.522], [3.894, 4.176, 21.499], [6.422, 4.242, 21.618], [5.119, 2.262, 15.728], [8.822, 9.377, 23.135], [1.233, 8.214, 22.372], [1.018, 6.224, 18.237], [8.233, 9.284, 19.145], [6.702, 10.461, 19.427], [8.199, 3.571, 19.371], [8.082, 7.478, 22.696], [6.942, 2.014, 19.438], [9.23, 2.526, 23.654], [6.021, 5.711, 15.881], [1.556, 2.602, 23.707], [1.658, 6.028, 23.586], [1.212, 0.61, 22.166], [10.133, 7.688, 18.238], [8.52, 7.04, 19.378], [7.95, 1.629, 14.675], [4.851, 5.973, 19.791], [10.319, 9.706, 21.573], [3.961, 7.646, 21.623], [0.29, 10.145, 19.684], [8.788, 2.754, 16.133], [6.245, 10.413, 23.912], [5.875, 6.15, 17.772], [7.244, 6.861, 21.003], [4.904, 7.91, 17.944], [7.357, 5.27, 19.014], [3.679, 7.746, 19.574], [5.431, 2.337, 17.701], [2.197, 6.234, 20.133], [7.994, 4.17, 23.02], [7.604, 7.159, 17.532], [6.525, 0.795, 21.608], [9.009, 4.537, 15.251], [1.253, 9.722, 16.907], [6.755, 2.609, 23.503], [9.386, 5.902, 23.032], [3.911, 0.797, 21.659], [4.112, 5.884, 23.544], [10.015, 9.651, 17.905], [2.787, 0.992, 23.305], [4.348, 2.494, 19.694], [0.966, 8.225, 15.271], [3.128, 8.796, 15.0], [0.407, 2.588, 15.79], [5.516, 9.244, 20.366], [0.629, 4.641, 14.525], [5.503, 0.284, 17.879], [7.279, 7.094, 13.908], [5.979, 1.332, 13.736], [9.135, 0.592, 11.763], [3.41, 9.563, 17.178], [1.271, 5.411, 11.988], [1.832, 1.542, 14.415], [8.226, 6.541, 15.577], [2.464, 7.524, 17.908], [9.334, 8.595, 15.786], [7.189, 3.188, 17.267], [1.959, 4.384, 18.201], [2.574, 3.638, 14.61], [1.092, 2.561, 17.806], [4.604, 4.214, 15.056]]}, "structure_after_r2SCAN": {"cell_angstrom": [10.5, 10.5, 29.0], "elements": "O O O Si O O O Si Si Si O O O O Si O O O O O O O O O O Si Si O O O Si Si O Si O O Si O O O Si Si Si O Si O O Si O O O O O O O O Si O Si O O Si Si O Si O Si Si O Si O O O Hf O O Hf O O Hf O O O Hf O O Hf Hf Hf O O Hf Hf O O O Hf Hf O O O O O O O Hf O Hf Hf Hf O O O O O O O Hf O O Hf O O Hf O Hf O O O Hf Hf O Hf O O O O O O O O Hf Hf O Lu O O O Dy O O Lu O Lu O Lu Lu O O O O O Lu Dy", "tags": "10011101101011011000001010011010111000100000101001110010001011000011011122122111111212222111221121222212211112121222111122112111111121211222212111111111111111111111", "positions_angstrom": [[6.476, 1.066, 11.722], [8.244, 7.063, 5.088], [1.873, 1.411, 6.907], [2.644, 5.118, 11.058], [0.016, 6.539, 13.643], [2.564, 6.369, 10.044], [1.326, 9.439, 7.176], [7.634, 6.207, 10.972], [9.574, 2.624, 9.442], [7.905, 9.722, 8.383], [5.453, 3.232, 13.133], [9.821, 8.393, 6.366], [7.066, 7.672, 11.411], [0.356, 2.107, 13.061], [4.308, 3.884, 6.296], [1.224, 0.1, 11.69], [5.256, 3.47, 10.346], [9.495, 9.501, 8.713], [7.973, 9.884, 5.172], [5.726, 4.216, 5.573], [7.394, 2.097, 5.44], [3.8, 10.243, 7.401], [7.38, 9.486, 13.559], [7.485, 3.846, 7.489], [7.519, 5.933, 9.357], [7.238, 3.66, 5.876], [0.405, 1.994, 6.656], [0.177, 2.243, 10.534], [9.215, 6.104, 11.384], [1.698, 5.361, 7.643], [3.772, 9.0, 13.524], [2.68, 9.256, 8.024], [2.719, 3.84, 10.071], [1.743, 9.149, 11.164], [8.158, 1.98, 9.856], [7.784, 0.582, 7.502], [1.443, 4.853, 6.112], [3.001, 4.612, 5.602], [3.994, 5.091, 11.978], [8.394, 4.509, 5.098], [8.338, 4.94, 8.347], [3.43, 1.327, 7.297], [1.965, 6.646, 8.582], [0.536, 7.417, 8.639], [7.704, 0.736, 10.808], [4.382, 4.26, 7.9], [9.396, 4.214, 9.322], [0.031, 8.687, 7.769], [7.431, 8.528, 7.345], [2.286, 9.436, 9.646], [3.879, 0.11, 13.775], [5.175, 8.291, 13.211], [0.649, 3.451, 6.02], [0.347, 5.81, 5.309], [7.258, 9.996, 9.816], [4.195, 2.248, 6.209], [9.213, 5.822, 5.624], [9.158, 5.789, 7.251], [5.4, 4.172, 11.811], [9.852, 1.128, 5.776], [2.881, 8.685, 12.205], [0.033, 1.216, 11.761], [8.248, 0.815, 5.948], [3.086, 7.684, 7.963], [8.273, 8.459, 5.929], [10.147, 2.132, 8.052], [0.118, 6.553, 12.031], [4.067, 3.393, 9.26], [3.798, 1.894, 8.769], [6.763, 8.076, 12.986], [0.614, 7.963, 11.374], [6.736, 5.073, 11.72], [9.365, 0.31, 21.5], [5.441, 9.147, 22.201], [0.383, 9.875, 14.234], [4.167, 2.004, 23.398], [5.64, 5.467, 21.888], [3.168, 9.063, 19.294], [9.7, 7.224, 21.056], [3.588, 3.93, 19.38], [1.365, 1.684, 19.965], [0.916, 5.678, 16.037], [9.681, 2.634, 18.057], [3.061, 7.03, 23.145], [9.212, 0.186, 16.714], [1.273, 3.68, 21.705], [5.534, 1.934, 21.858], [7.995, 0.267, 23.036], [0.603, 5.676, 21.688], [4.705, 3.808, 17.62], [10.198, 5.14, 19.663], [9.012, 9.93, 14.775], [2.821, 3.683, 23.008], [3.622, 8.985, 23.593], [9.093, 3.006, 21.171], [2.939, 0.735, 17.698], [0.202, 1.878, 21.965], [2.882, 0.465, 19.7], [6.24, 7.416, 22.69], [7.089, 5.255, 23.386], [4.027, 3.587, 21.362], [6.555, 3.653, 21.481], [5.139, 1.852, 15.638], [8.955, 8.788, 22.998], [1.366, 7.625, 22.235], [1.145, 5.703, 18.079], [8.346, 8.754, 19.075], [6.778, 9.898, 19.277], [8.236, 2.999, 19.285], [8.216, 6.889, 22.56], [6.946, 1.46, 19.362], [9.363, 1.937, 23.518], [6.143, 5.263, 15.761], [1.69, 2.013, 23.57], [1.791, 5.438, 23.449], [1.345, 0.021, 22.03], [10.254, 7.159, 18.112], [8.671, 6.471, 19.265], [8.008, 1.273, 14.637], [4.989, 5.408, 19.661], [10.452, 9.117, 21.437], [4.094, 7.057, 21.487], [0.437, 9.577, 19.567], [8.869, 2.356, 16.077], [6.378, 9.824, 23.776], [6.017, 5.635, 17.669], [7.381, 6.268, 20.877], [5.024, 7.377, 17.808], [7.509, 4.731, 18.886], [3.821, 7.196, 19.441], [5.482, 1.811, 17.602], [2.337, 5.67, 19.995], [8.127, 3.581, 22.883], [7.719, 6.662, 17.447], [6.658, 0.206, 21.472], [9.082, 4.131, 15.197], [1.306, 9.208, 16.832], [6.888, 2.02, 23.366], [9.519, 5.313, 22.896], [4.044, 0.208, 21.522], [4.246, 5.295, 23.407], [10.067, 9.133, 17.801], [2.92, 0.403, 23.169], [4.366, 1.942, 19.526], [0.975, 7.807, 15.182], [3.112, 8.366, 14.885], [0.468, 2.159, 15.71], [5.636, 8.657, 20.22], [0.649, 4.221, 14.354], [5.583, -0.248, 17.718], [7.375, 6.89, 13.819], [6.022, 1.043, 13.709], [9.093, 0.448, 11.693], [3.476, 9.048, 17.071], [1.257, 5.284, 11.923], [1.819, 1.153, 14.252], [8.277, 6.137, 15.441], [2.594, 6.995, 17.783], [9.35, 8.19, 15.756], [7.243, 2.672, 17.217], [2.052, 3.834, 18.06], [2.584, 3.216, 14.472], [1.149, 2.015, 17.716], [4.566, 3.827, 15.087]]}, "notes_on_the_results": {"known_limit": "Where our DFT code holds a lanthanide's 4f shell in the core, it uses pslibrary's PAW files with an added f projector. That projector was set by agreement with VASP, so a repeat in VASP isn't wholly independent. "}, "run_times": ["melt and quench of 2 cells with the learned potential PET-MAD, 64 runs (164 atoms): 2,667 to 5,602 s each on 4 vCPUs (AMD EPYC, Intel Xeon).", "r²SCAN relaxation in our DFT code, 127 runs (164 atoms): 112 to 2,844 s each on 16 vCPUs (AMD EPYC, Intel Xeon).", "HSE06 single point in our DFT code, 4 runs (164 atoms): 563 to 2,771 s each on 16 vCPUs (AMD EPYC, Intel Xeon)."]}